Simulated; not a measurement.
{"formula": "SrZnF4", "space_group": "Cmc2_1", "property": "lattice thermal conductivity", "of": {"temperature_K": 300}, "method": {"name": "harmonic phonons by finite displacements in r²SCAN", "program": "Our DFT code for the forces and phonopy 4.13 for the interpolation, with our own scripts for the force constants and sums", "known_error": "In our tests of r²SCAN, 11 of 136 crystals with a measured structure had an imaginary mode, and in 7 crystals whose lowest mode was at 20i to 73i cm⁻¹, VASP's lay within 9 cm⁻¹ of it."}, "notes": ["Wavevectors q are in the reciprocal axes of the conventional cell.", "The remaining notes are on the crystal's structure and ground state.", "The gap of a halide in r²SCAN is typically 25 to 35% too narrow, by our tests."], "values": {"conductivity_W_per_m_K": null}, "structure": {"cell": {"a": 4.013, "b": 14.542, "c": 5.621}, "sites": [["Sr", "4a", 0, 0.1598, 0], ["Zn", "4a", 0, 0.415, 0.0525], ["F", "4a", 0, 0.0856, 0.5807], ["F", "4a", 0, 0.2966, 0.2541], ["F", "4a", 0, 0.3338, 0.7694], ["F", "4a", 0, 0.4624, 0.4048]], "relaxed_in": "r²SCAN", "starting_structure": "a calculated one from the Alexandria database"}, "ground_state": {"method": "r²SCAN", "program": "our DFT code", "energy_above_hull_meV_per_atom": 15, "magnetic_order": "none"}, "notes_on_the_results": {"notes": ["No conductivity was calculated, since the Boltzmann equation needs every phonon to be real.", "There are imaginary modes at 1 of the 6 wavevectors that were calculated. The lowest calculated mode is 29i cm⁻¹ at q = (1/2, 1/2, 1/2). It has 60% of its kinetic energy on F and 39% on Sr. F moves furthest. So the crystal would distort at 0 K, unless zero-point motion prevents it. Heat can make such a structure stable, which harmonic phonons can't show."]}, "run_times": {"this_property": ["Our DFT code, r²SCAN single point, 25 runs (12 atoms, 80 k-points): 12 to 22 s each on 4 vCPUs (AMD EPYC), summing to 7.2 min.", "Our DFT code, r²SCAN single point, 72 runs (24 atoms, 40 k-points): 9 to 15 s each on 16 vCPUs (AMD EPYC), summing to 12 min.", "Our DFT code, r²SCAN DFPT permittivity and Born charges with their ground state (12 atoms, 60 k-points, further k-points of its own for the field's response): 11 s on 16 vCPUs (AMD EPYC).", "phonopy, phonon spectrum and thermal properties from given force constants (12 atoms): 4 s on 4 vCPUs (AMD EPYC).", "phonopy, phonon density of states from given force constants (12 atoms): 3 s on 4 vCPUs (AMD EPYC).", "Together these used 3.8 vCPU-hours."]}}